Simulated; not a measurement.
{"formula": "AlTaO4", "space_group": "Pbcn", "property": "pair of antisites", "of": {"defect": "Al and Ta on each other's sites", "charge": 0}, "method": {"name": "r²SCAN supercell, relaxed in a fixed cell", "program": "dft", "known_error": "It wasn't checked against measurement; in seven tests a larger cell changed it by up to 0.34 eV, and may change it by more where the two atoms aren't neighbours or leave their sites."}, "notes": ["Two nearby atoms of unlike elements, from among Al and Ta, were exchanged in a supercell of 120 atoms that repeats every 10.1 Å, and all atoms were relaxed in the fixed cell.", "Only the neutral defect was calculated, though in a crystal with a gap a charged one may cost less.", "The values leave out spin–orbit coupling.", "The remaining notes are on the crystal's structure and ground state.", "In a wide-gap oxide of Ti, V, Nb, Ta, Mo or W, the gap in r²SCAN is typically 0 to 15% below the measured edge of absorption, by our tests."], "structure": {"cell": {"a": 4.473, "b": 11.287, "c": 4.758}, "sites": [["Al", "4c", 0, 0.0652, 0.25], ["Ta", "4c", 0, 0.3319, 0.25], ["O", "8d", 0.2261, 0.1873, 0.081], ["O", "8d", 0.2329, 0.0574, 0.577]], "relaxed_in": "r²SCAN", "starting_structure": "a measured one from the Crystallography Open Database"}, "values": {"energy_to_exchange_two_nearby_atoms_eV": 2.09}, "ground_state": {"method": "r²SCAN", "program": "dft", "energy_above_hull_meV_per_atom": 0, "magnetic_order": "none"}, "notes_on_the_results": {"notes": ["The cheapest pair is Al–Ta (3.45 Å), whose exchange takes 2.09 eV.", "The mean distance to the atoms that were nearest to each site goes from 1.89 to 1.96 Å with Ta on Al's site and from 2.00 to 1.97 Å with Al on Ta's site.", "The crystal's gap in r²SCAN is 3.90 eV, and the swap leaves 2.0 electrons in it, about 0.3 eV above the valence band.", "A learned potential (PET-OMat) gave DFT its first guesses, and found no other low minimum by pushing the atoms around this pair, leaving aside any in which it goes back. Also relaxed: Al–Ta (3.01 Å), 0.05 eV higher."]}, "run_times": {"this_property": ["The learned potential PET-OMat, relaxations of a supercell with an antisite pair (120 atoms, 2 defect positions): 58 s on 16 vCPUs (Intel Xeon).", "r²SCAN relaxation in a fixed cell, 3 runs (120 atoms, 8 k-points): from 4.0 min (5 steps) to 5.5 min (6 steps) on 16 vCPUs (AMD EPYC), summing to 15 min.", "r²SCAN single point, 6 runs (120 atoms): from 71 s (18 k-points) to 4.6 min (8 k-points, spin-polarised) on 16 vCPUs, summing to 16 min.", "r²SCAN single point, 2 runs (24 atoms): 5 s (40 k-points) and 9 s (90 k-points) on 4 vCPUs (AMD EPYC).", "Together these used 8.5 vCPU-hours.", "Its runs, timed or not, include those on the perfect crystal."]}}